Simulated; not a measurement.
{"formula": "Sr2Ga5Al3", "space_group": "Ibam", "property": "relaxed structure and formation energy", "method": {"name": "r²SCAN", "program": "dft", "known_error": "On alloys and other crystals with few anions or none in our tests, it missed measured formation enthalpies by 0.05 eV per atom and volumes by 1.5% on average. Its competing phases and elements may have used any of our builds. Put on one zero, their energies agreed within 0.13 meV per atom in nine of ten, but about one magnetic run in fifty ended in another state."}, "notes": ["A learned potential took the relaxation's first steps, and DFT finished it. No distortion of lower symmetry was looked for, except any that an order of spins or orbitals brings, so the crystal may be unstable against one.", "The hull is built from a list of measured and predicted phases of these elements, in the same method. Most of those were relaxed by a learned potential and then loosely by DFT, which in a few left the potential's cell as it was.", "The states at the Fermi level are averaged over about 0.1 eV.", "A label such as Ga1 counts that element's sites, in the structure's order.", "The formation energy is relative to fcc Sr (ferromagnetic in r²SCAN, unlike the real metal; the moments lower that metal by about 8 meV per Sr atom), α-Ga and fcc Al.", "Our list of phases has no other structure of this formula, so none was compared."], "values": {"formation_energy_eV_per_atom": -0.419, "energy_above_hull_meV_per_atom": 26, "cohesive_energy_eV_per_atom": 3.27, "band_gap_eV": 0.0, "states_at_fermi_level_per_eV_per_atom": 0.21, "unenhanced_sommerfeld_coefficient_mJ_per_K2_per_mol_of_atoms": 0.49, "density_g_per_cm3": 4.72, "volume_Å3_per_atom": 21.27, "magnetic_order": "none", "dimensions_of_bonding": 3, "is_polar": false, "nearest_neighbours_Å": {"Ga–Al": 2.55, "Ga–Ga": 2.63, "Sr–Ga": 3.34}, "neighbours": {"Sr": "10 Ga at 3.34 to 3.50 Å and 6 Al at 3.38 to 3.57 Å", "Ga1": "4 Al at 2.63 Å, 4 Ga (2 at 3.13 and 2 at 3.30 Å) and 4 Sr at 3.43 Å", "Ga2": "5 Ga (2 at 2.63, 2 at 3.13 and 1 at 3.30 Å), 3 Al (2 at 2.66 and 1 at 2.99 Å) and 4 Sr (2 at 3.49 and 2 at 3.50 Å) [distorted cuboctahedron]", "Ga3": "3 Al (1 at 2.55 and 2 at 2.64 Å), 2 Ga at 2.63 Å and 4 Sr (1 at 3.34, 1 at 3.38 and 2 at 3.39 Å)", "Al1": "6 Ga (4 at 2.64 and 2 at 2.99 Å), 2 Al at 3.13 Å and 4 Sr at 3.57 Å [distorted cuboctahedron]", "Al2": "5 Ga (1 at 2.55, 2 at 2.63 and 2 at 2.66 Å) and 4 Sr (2 at 3.38, 1 at 3.40 and 1 at 3.45 Å)"}, "lowest_mixture_of_other_formulas": [{"formula": "SrGa2Al2", "space_group": "I4/mmm", "share_of_atoms": 0.75, "formation_energy_eV_per_atom": -0.433, "structure_is_from": "the Materials Project"}, {"formula": "SrGa4", "space_group": "I4/mmm", "share_of_atoms": 0.25, "formation_energy_eV_per_atom": -0.479, "structure_is_from": "the Materials Project"}], "energy_above_that_mixture_meV_per_atom": 26}, "structure": {"cell": {"a": 10.807, "b": 12.568, "c": 6.264}, "sites": [["Sr", "8j", 0.2418, 0.1259, 0], ["Ga", "4a", 0, 0, 0.25], ["Ga", "8g", 0, 0.2624, 0.25], ["Ga", "8j", 0.1394, 0.3804, 0], ["Al", "4b", 0.5, 0, 0.25], ["Al", "8j", 0.1247, 0.8705, 0]], "relaxed_in": "r²SCAN", "before_relaxation": {"source": "a calculated one from the Alexandria database", "space_group": "Ibam", "cell": {"a": 10.923, "b": 12.544, "c": 6.355}, "sites": [["Sr", "8j", 0.2425, 0.1259, 0], ["Ga", "4a", 0, 0, 0.25], ["Ga", "8g", 0, 0.2614, 0.25], ["Ga", "8j", 0.1398, 0.3807, 0], ["Al", "4b", 0.5, 0, 0.25], ["Al", "8j", 0.1256, 0.8708, 0]]}}, "notes_on_the_results": {"notes": ["The relaxed crystal is itself among the listed phases, one from Alexandria.", "No moments survive from a start with parallel spins.", "Its electrons could fill whole bands, but these overlap the next by at least 0.84 eV."]}, "run_times": {"relaxation_and_ground_state": ["The learned potential PET-MAD, first guess at the structure, which DFT may not use (20 atoms): 15 s on 4 vCPUs (AMD EPYC).", "r²SCAN single point, 2 runs (20 atoms): 20 s (96 k-points, light settings) and 23 s (24 k-points, spin-polarised) on 4 vCPUs (AMD EPYC).", "r²SCAN single point, 2 runs (20 atoms): 13 s (96 k-points, spin-polarised, light settings) and 15 s (256 k-points) on 16 vCPUs (AMD EPYC).", "r²SCAN relaxation, 2 runs (20 atoms): 11 s (96 k-points, 5 steps) and 33 s (256 k-points, 6 steps) on 16 vCPUs (AMD EPYC).", "r²SCAN single point with band energies (20 atoms, 144 k-points, bands at 117 k-points): 26 s on 16 vCPUs (AMD EPYC).", "Together these used 30 vCPU-minutes."]}}